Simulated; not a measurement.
{"formula": "MnHfTiO6", "space_group": "P4_2nm", "property": "refractive index and optical absorption", "method": {"name": "r²SCAN+U by independent particles, moved to HSE06's gap, without excitons, local fields, phonons or spin–orbit coupling", "program": "dft", "known_error": "We have no test on magnets, and in our tests on 54 other crystals with direct gaps over 1.2 eV, it missed the refractive index measured below the gap by 3% on average."}, "notes": ["In a magnet one shift for all transitions is crude, and those within an ion's own shell, which colour many such crystals, are missing.", "The onsets share the error of HSE06's gap. In our tests on 44 magnetic insulators of 3d metals, HSE06 missed the measured gap, mostly an edge of absorption, by 0.7 eV on average, and was usually too wide.", "The remaining notes are on the crystal's structure and ground state.", "In our tests on oxides, the gap in r²SCAN with a U missed measured ones by 0.5 eV on average, and was about as often too wide as too narrow.", "r²SCAN+U can choose the wrong magnetic order, or give one to a crystal that really has none."], "caution": "Some of these results are doubtful; see the notes after them.", "values": {"refractive_index_at_long_wavelengths": 2.4, "electronic_permittivity": 5.74, "refractive_index_at_589_nm": 2.53, "refractive_index_at_589_nm_by_polarisation": {"across c": 2.48, "along c": 2.61}, "birefringence_at_long_wavelengths": 0.127, "birefringence_at_589_nm": 0.131, "abbe_number": null, "onset_of_direct_absorption_at_1_per_μm_eV": 3.13, "onset_above_band_gap_eV": 0.65, "onset_of_direct_absorption_at_10_per_μm_eV": 3.48, "direct_absorption_at_589_nm_per_μm": 0, "efficiency_of_an_ideal_solar_cell_0.5_μm_thick_by_direct_absorption_percent": 3.3}, "structure": {"cell": {"a": 4.616, "c": 9.071}, "sites": [["Mn", "2a", 0, 0, 0], ["Hf", "2a", 0, 0, 0.3322], ["Ti", "2a", 0, 0, 0.666], ["O", "4c", 0.1836, 0.1836, 0.8376], ["O", "4c", 0.1976, 0.1976, 0.1558], ["O", "4c", 0.2052, 0.2052, 0.5078]], "relaxed_in": "r²SCAN+U (U = 1.7 eV on Mn and 1.4 eV on Ti)", "starting_structure": "a calculated one from the Alexandria database"}, "ground_state": {"method": "r²SCAN+U", "program": "dft", "energy_above_hull_meV_per_atom": 58, "magnetic_order": "antiferromagnetic"}, "notes_on_the_results": {"notes": ["Every transition is moved up by 1.06 eV, which makes the least direct gap 2.48 eV, as in HSE06. That is also its band gap.", "The transition across r²SCAN+U's least direct gap is forbidden or nearly so: its Kane energy 2|p|²/m is under 0.01 eV. The first transition at that point whose mean Kane energy is 1 eV or more lies 0.91 eV higher.", "Direct absorption that is under 1 per μm, but can still matter in a thick piece, begins at the least direct gap of 2.48 eV.", "Some polarisation reaches 1 per μm at 3.08 eV, and at 3.32 eV all of them do, a spread of 0.24 eV. By axis, it is first reached at 3.09 eV across c and 3.31 eV along c.", "Up to 9 eV, the mean ε₂, smoothed by 0.1 eV, has peaks of 8.5 at 5.4 eV and 5.6 at 8.5 eV.", "The mean index rises by 0.1157 from 656 to 486 nm, for an Abbe number of 13.2, which doesn't count, since the crystal absorbs at or near those wavelengths.", "Sunlight (AM1.5G) offers 6.5 mA/cm² above the band gap of 2.48 eV, of which a film 500 nm thick on a mirror, with no reflection at its front, absorbs 1.7. With only the radiative loss of a perfect absorber with that gap, a film's efficiency would be 3.3%.", "The order of its spins splits polarisations that the given structure makes alike, so the spread of the onsets is unsure, and the birefringence may owe something to that order."]}, "run_times": {"this_property": ["HSE06 single point with band energies (36 atoms, 45 k-points, bands at 7 k-points, spin-polarised): 2.6 min on 32 vCPUs (AMD EPYC).", "r²SCAN+U single point with independent-particle optics (36 atoms, 96 k-points, 329 bands, k·p interpolation between the k-points, spin-polarised): 6.1 min on 16 vCPUs (AMD EPYC).", "r²SCAN+U single point with independent-particle optics (36 atoms, 96 k-points, 1 k-point for the optics, 104 empty bands, spin-polarised): 1.8 min on 16 vCPUs (AMD EPYC).", "Together these used 3.5 vCPU-hours."]}}